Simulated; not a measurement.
{"formula": "La6GeSe5", "space_group": "C2/m", "property": "electric field gradients and quadrupole couplings", "method": {"name": "r²SCAN+rVV10", "program": "dft", "known_error": "In our tests on 74 crystals, 83 quadrupole couplings of various elements lay typically 10% from the measured ones, and within 25% four times in five, though small ones can be far off."}, "notes": ["The gradients are for atoms at rest. Vzz is the tensor's principal value of largest size. A coupling is the size of eQVzz/h, for the isotope's tabulated quadrupole moment Q (Stone, IAEA, INDC(NDS)-0833, 2021). A site's number counts its element's sites in the structure's order."], "caution": "Some of these results are doubtful; see the notes after them.", "structure": {"cell": {"a": 7.487, "b": 12.969, "c": 7.502, "beta": 109.44}, "sites": [["La", "4i", 0.2457, 0, 0.7541], ["La", "8j", 0.2457, 0.1637, 0.2459], ["Ge", "2a", 0, 0, 0], ["Se", "2d", 0, 0.5, 0.5], ["Se", "4g", 0, 0.3332, 0], ["Se", "4h", 0, 0.1677, 0.5]], "relaxed_in": "r²SCAN+rVV10", "starting_structure": "a calculated one from the Alexandria database"}, "values": {"sites": {"La1": {"Vzz_1e21_V_per_m2": -5.17, "asymmetry": 0.04, "Vzz_axis": "along its bonds to Ge and Se", "isotope": "139La", "quadrupole_coupling_size_MHz": 25.7, "highest_NQR_line_MHz": 5.52}, "La2": {"Vzz_1e21_V_per_m2": -5.2, "asymmetry": 0.03, "Vzz_axis": "along its bonds to Ge and Se", "isotope": "139La", "quadrupole_coupling_size_MHz": 25.9, "highest_NQR_line_MHz": 5.55}, "Ge": {"Vzz_1e21_V_per_m2": null}, "Se1": {"Vzz_1e21_V_per_m2": 2.2, "asymmetry": 0.87}, "Se2": {"Vzz_1e21_V_per_m2": 1.06, "asymmetry": 0.04}, "Se3": {"Vzz_1e21_V_per_m2": -1.35, "asymmetry": 0.13}}}, "ground_state": {"method": "r²SCAN+rVV10", "program": "dft", "energy_above_hull_meV_per_atom": 0, "magnetic_order": "none"}, "notes_on_the_results": {"notes": ["In 10²¹ V/m², Vzz comes out as −0.12 (asymmetry 0.77) at Ge. That isn't given as a value, since it changes much with the k-points.", "At Se1, Se2 and Se3, a coarser mesh of k-points may change the gradient by up to a quarter, or by 0.04 × 10²¹ V/m² where it is small.", "Where the asymmetry is near 1, Vzz's sign and axis say little."]}, "run_times": {"this_property": ["r²SCAN+rVV10 single point with electric field gradients, 2 runs (12 atoms): 23 s (294 k-points) and 37 s (576 k-points) on 16 vCPUs (AMD EPYC)."]}}